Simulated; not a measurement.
{"formula": "TiFeRuSi", "space_group": "F-43m", "property": "electronic permittivity and Born charges", "method": {"name": "HSE06 perturbation theory, with the ions held, on the structure from r²SCAN", "program": "dft", "known_error": "In our tests of HSE06 on 19 crystals without moments, the electronic permittivity was typically 2% from the measured one, and at worst 35% too low."}, "notes": ["The indices and the reflectance, at normal incidence, hold well below the gap and above the vibrations, and the polarisability is by Clausius and Mossotti's relation.", "The structure's stability wasn't tested in HSE06.", "The remaining notes are on the crystal's structure and ground state.", "r²SCAN puts the magnetic metals Cr, Fe and Co too low in energy beside many of their compounds, so one that has been made can seem unstable, most of all where that element is among its competing phases.", "In an intermetallic compound, boride, carbide or silicide of a transition metal, the gap in r²SCAN can be too wide as well as too narrow."], "caution": "Some of these results are doubtful; see the notes after them.", "values": {"electronic_permittivity": 18.8, "refractive_index": 4.34, "principal_refractive_indices": [4.339, 4.339, 4.339], "birefringence": 0.0, "reflectance_below_the_gap": 0.391, "electronic_polarisability_Å3_per_formula_unit": 10.1, "electronic_permittivity_tensor": [[18.8, 0, 0], [0, 18.8, 0], [0, 0, 18.8]], "born_charges_e": [{"site": "Ti", "mean": 5.41}, {"site": "Fe", "mean": -3.78}, {"site": "Ru", "mean": -5.88}, {"site": "Si", "mean": 4.24}]}, "structure": {"cell": {"a": 5.821}, "sites": [["Ti", "4a", 0, 0, 0], ["Fe", "4c", 0.25, 0.25, 0.25], ["Ru", "4d", 0.75, 0.75, 0.75], ["Si", "4b", 0.5, 0.5, 0.5]], "relaxed_in": "r²SCAN", "starting_structure": "a calculated one from the Open Quantum Materials Database"}, "ground_state": {"method": "r²SCAN", "program": "dft", "energy_above_hull_meV_per_atom": 39, "magnetic_order": "none"}, "notes_on_the_results": {"notes": ["Where the gap without exact exchange is narrow or closed, as it is here, HSE06's electronic permittivity can be far off."]}, "run_times": {"this_property": ["HSE06 single point (4 atoms, 6×6×6 k-mesh): 16 s on 16 vCPUs (Intel Xeon).", "HSE06 DFPT permittivity and Born charges with their ground state (4 atoms, 6×6×6 k-mesh, further k-points of its own for the field's response): 19 s on 16 vCPUs (Intel Xeon).", "Together these used 9.3 vCPU-minutes."]}}